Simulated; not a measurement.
{"formula": "AlSb", "crystal": "AlSb", "space_group": "F-43m", "property": "how much a point defect lowers the lattice thermal conductivity", "of": {"defect": "Cu on Al's site", "site": "4a (0, 0, 0)", "charge": -2, "unpaired_electrons": 0, "guest's_distance_from_that_site_in_r²SCAN_Å": 0.01, "masses_amu": {"Cu": 63.5, "Al": 27.0}, "1e20_per_cm3_as_percent_of_the_atoms": 0.3}, "series": ["Defects on Al's site in AlSb, at a charge of −2, as scatterers of heat", "Cu on Al's site in AlSb, at each charge, as a scatterer of heat", "Cu on Al's site in different crystals, at a charge of −2, as a scatterer of heat"], "method": {"programs": "VASP 6.6.1 for the forces, phono3py 4.13 for three-phonon scattering and the Boltzmann equation, FourPhonon 1.3 for four-phonon scattering, and our own scripts for the sum over the three lowest branches, isotope scattering (by Tamura's formula), relaxations, force constants and T-matrix", "steps": ["The defect's spin and starting structure were taken from a separate search of ours in VASP, among several structures. By that search's energies in r²SCAN+rVV10, set against HSE06's band edges, this is its stable charge for Fermi levels from 0.84 to 1.76 eV above the valence-band top, in a gap of 1.76 eV.", "It was relaxed in r²SCAN in supercells of 64 and 216 sites, and from r²SCAN's structure in HSE06 and in PBEsol in 64, each at that method's own lattice constants, in a uniform background charge. Since one k-point can distort a defect in the small supercell, r²SCAN relaxed it there with 4 symmetric ones, and the force that one alone then leaves was taken out of the other two methods' relaxations. Its distances and stretching constants are given for the large supercell in r²SCAN, and for the small one in the other two.", "In each of those, force constants were calculated for the guest and its first neighbours, and for any far-moved or spin-bearing atoms and their neighbours, by moves of ±0.02 Å, with symmetry used for equivalent atoms. In r²SCAN's small supercell that was done for the nearest 17 atoms, out to about the second neighbours, and every method takes the outer ones' part from there. HSE06 and PBEsol take the change from the small supercell to the large one from r²SCAN. Further out, to about 12 Å, the change in the force constants comes from the defect's strain and the pure crystal's third-order constants.", "Each phonon's rate of scattering is the T-matrix's, which holds to all orders for one defect in an endless crystal (after Mingo and others, 2010). It's averaged over the defect's orientations, multiplied by the concentration, and added to the phonon's other rates. A rate that is given for a frequency is a weighted mean over the phonons within about 12% of it, each scaled to it as the fourth power (or within about 20% and as the square, for the pure crystal's). So near a sharp resonance it can be far from the rate at that very frequency. Mass and bonds interfere, so their separate parts don't add up to the whole. A resonance here is a frequency at which one scattering channel's phase shift rises through an odd multiple of π/2, where that channel scatters as strongly as it can. It may be sharp or very broad, and is counted only if the shift goes on by at least 0.1π before it falls back. The shifts are found with the crystal's spectrum smoothed over about 0.2% of its highest frequency, so a resonance that needs a sharper feature of that spectrum, such as a flat band's edge, isn't counted. In 200 tests on coarser grids of frequencies and wavevectors, 96% gave the same result within 3%. In the others the lowest resonance moved by up to 60%, or was found on only one grid.", "The pure crystal was relaxed in each method, at 0 K and with no thermal expansion. HSE06's was relaxed in r²SCAN with the hybrid's change in the forces and stress added, as found in a supercell of 64 atoms.", "Its harmonic force constants come from moving each atom by ±0.02 Å, in r²SCAN in a supercell of 216 atoms. HSE06's and PBEsol's are those, plus the method's own difference from r²SCAN in 64 atoms. Each supercell has one k-point, away from Γ, and a cutoff of 420 eV. The dipoles' long-range part has VASP's Born charges in PBEsol, and the electronic permittivity in r²SCAN from our DFT code. It's multiplied by 1.05 in HSE06 and 0.91 in PBEsol, as fitted to their distant force constants.", "Its third- and fourth-order constants were fitted to the forces in small, randomly shaken supercells, in r²SCAN and in PBEsol. HSE06 has no fit of its own. It takes r²SCAN's, with the third order multiplied by 1.04, the ratio of the two methods' cubic forces in one shaken supercell.", "The conductivity is the lattice's alone, with three-phonon, four-phonon and natural isotope scattering, and is a mean over directions unless one is named. Relaxation times were summed over a mesh of 29,791 wavevectors, except in the three lowest branches, which our own script summed over 6,000 distinct ones that crowd towards Γ. There the three- and four-phonon rates are interpolated, with the three-phonon ones near Γ calculated on meshes two and four times as fine. For longer waves than were calculated, both are taken to fall as the square of the frequency. What the full solution of the Boltzmann equation adds to the relaxation times' result was taken from a mesh of 9,261 wavevectors, and the tunnelling between branches was added."], "known_error": "This method missed our pass mark against measurements at 300 K. For 11 impurities that give few free carriers, r²SCAN's added thermal resistivity is typically off by a factor of 1.6, either way, where the mark was 1.5. The worst three are off by 2.5 to 3, and the conductivity itself typically by 22%. Of 21 pairs of their samples that differ clearly, 15 are in the right order. A twelfth impurity gave no result. It's much worse for dopants that give free carriers. For five in Si, 3C-SiC and GaN, the measured added resistivity is typically four times r²SCAN's, and can be far more, probably because the carriers' own scattering is left out. So these values aren't those of a crystal with that many free carriers. The change in the force constants is cut off beyond the nearest atoms, in every method alike. Against r²SCAN's own forces for a frozen sound wave, on ten dopants, that put the bonds' part of the scattering off by about 10% in the middle of the acoustic band, and by a typical factor of 1.5 (2.7 at worst) at the lowest frequencies tested, either way. Against published calculations of 12 defects, r²SCAN's added resistivity is within 40% for nine. For three shallow dopants it's about two to four times smaller than theirs, which we haven't explained."}, "results": {"r²SCAN": {"mean_conductivity_at_300_K_without_free_carriers_W_per_m_K": {"pure": 62.6, "1e17 per cm³": 62.5, "1e18 per cm³": 61.8, "1e19 per cm³": 56.2, "1e20 per cm³": 35.7, "1e21 per cm³": 15.5}, "defects_per_cm3_that_lower_it_by": {"a tenth": 9.6e+18, "half": 1.5e+20}, "with_1e20_defects_per_cm3": {"fall_at_300_K_percent": 43, "added_thermal_resistivity_at_300_K_m_K_per_kW": 12, "conductivity_at_300_K_with_part_of_the_scattering_W_per_m_K": {"the change of mass alone": 51.0, "the change of the bonds alone": 44.4}, "other_conductivities_W_per_m_K": {"at 200 K": {"pure": 104, "with_defects": 50.5}, "at 400 K": {"pure": 42.9, "with_defects": 27.6}, "at 600 K": {"pure": 25.1, "with_defects": 18.7}, "with boundaries that limit free paths to 20 nm, at 300 K": {"pure": 6.33, "with_defects": 4.84}, "with boundaries that limit free paths to 100 nm, at 300 K": {"pure": 17.9, "with_defects": 11.3}, "with boundaries that limit free paths to 1000 nm, at 300 K": {"pure": 42.6, "with_defects": 23.2}}, "below_which_half_of_the_heat_is_carried_by_relaxation_times_at_300_K": {"frequency_THz": {"pure": 1.9}, "free_path_nm": {"pure": 350}}, "mean_scattering_rates_of_phonons_at_300_K_per_ns": {"0.5 THz": {"by_the_defects": 0.022, "by_their_mass_alone": 0.0063, "by_their_bonds_alone": 0.014, "in_the_pure_crystal": 1.5}, "1 THz": {"by_the_defects": 0.6, "by_their_mass_alone": 0.14, "by_their_bonds_alone": 0.29, "in_the_pure_crystal": 2.8}, "1.5 THz": {"by_the_defects": 14, "by_their_mass_alone": 2.0, "by_their_bonds_alone": 3.3, "in_the_pure_crystal": 8.6}, "2 THz": {"by_the_defects": 42, "by_their_mass_alone": 7.9, "by_their_bonds_alone": 17, "in_the_pure_crystal": 19}, "3 THz": {"by_the_defects": 36, "by_their_mass_alone": 5.0, "by_their_bonds_alone": 27, "in_the_pure_crystal": 14}}}, "lowest_resonance": "none up to 3.7 THz, below which over 90% of the pure crystal's heat is carried", "the_guest's_neighbours": [{"to": "4 Sb", "distance_Å": 2.54, "stretching_constant_eV_per_Å2": 3.8}], "Al's_neighbours_in_the_pure_crystal": [{"to": "4 Sb", "distance_Å": 2.68, "stretching_constant_eV_per_Å2": 5.0}], "principal_stiffnesses_against_moving_that_atom_alone_eV_per_Å2": {"Cu": [5.4, 5.4, 5.4], "Al in the pure crystal": [8.2, 8.2, 8.2]}}, "PBEsol": {"mean_conductivity_at_300_K_without_free_carriers_W_per_m_K": {"pure": 40.7, "1e17 per cm³": 40.7, "1e18 per cm³": 40.4, "1e19 per cm³": 38.3, "1e20 per cm³": 28.0, "1e21 per cm³": 13.6}, "defects_per_cm3_that_lower_it_by": {"a tenth": 1.9e+19, "half": 3.1e+20}, "with_1e20_defects_per_cm3": {"fall_at_300_K_percent": 31, "added_thermal_resistivity_at_300_K_m_K_per_kW": 11, "conductivity_at_300_K_with_part_of_the_scattering_W_per_m_K": {"the change of mass alone": 36.0, "the change of the bonds alone": 33.2}, "other_conductivities_W_per_m_K": {"at 200 K": {"pure": 68.7, "with_defects": 41.2}, "at 400 K": {"pure": 28.0, "with_defects": 21.1}, "at 600 K": {"pure": 16.6, "with_defects": 13.8}, "with boundaries that limit free paths to 20 nm, at 300 K": {"pure": 5.02, "with_defects": 4.01}, "with boundaries that limit free paths to 100 nm, at 300 K": {"pure": 12.2, "with_defects": 8.62}, "with boundaries that limit free paths to 1000 nm, at 300 K": {"pure": 25.9, "with_defects": 17.2}}, "below_which_half_of_the_heat_is_carried_by_relaxation_times_at_300_K": {"frequency_THz": {"pure": 1.3}, "free_path_nm": {"pure": 400}}, "mean_scattering_rates_of_phonons_at_300_K_per_ns": {"0.5 THz": {"by_the_defects": 0.031, "by_their_mass_alone": 0.0079, "by_their_bonds_alone": 0.02, "in_the_pure_crystal": 1.7}, "1 THz": {"by_the_defects": 1.1, "by_their_mass_alone": 0.2, "by_their_bonds_alone": 0.49, "in_the_pure_crystal": 3.1}, "1.5 THz": {"by_the_defects": 27, "by_their_mass_alone": 3.8, "by_their_bonds_alone": 6.9, "in_the_pure_crystal": 17}, "2 THz": {"by_the_defects": 33, "by_their_mass_alone": 6.7, "by_their_bonds_alone": 20, "in_the_pure_crystal": 35}, "3 THz": {"by_the_defects": 9.5, "by_their_mass_alone": 1.7, "by_their_bonds_alone": 7.9, "in_the_pure_crystal": 35}}}, "lowest_resonance": "none up to 3.3 THz, below which over 90% of the pure crystal's heat is carried", "the_guest's_neighbours": [{"to": "4 Sb", "distance_Å": 2.52, "stretching_constant_eV_per_Å2": 4.2}], "Al's_neighbours_in_the_pure_crystal": [{"to": "4 Sb", "distance_Å": 2.67, "stretching_constant_eV_per_Å2": 5.0}], "principal_stiffnesses_against_moving_that_atom_alone_eV_per_Å2": {"Cu": [5.9, 5.9, 5.9], "Al in the pure crystal": [7.9, 7.9, 7.9]}}}, "structure": {"host": {"cell_in_Å": {"r²SCAN": {"a": 6.184}, "PBEsol": {"a": 6.169}}, "sites_in_r²SCAN": [["Al", "4a", 0.0, 0.0, 0.0], ["Sb", "4c", 0.25, 0.25, 0.25]], "starting_structure": "a measured one from the Crystallography Open Database"}, "the_guest's_place_in_r²SCAN_as_fractions_of_the_cell": [0.0, 0.001, 0.999], "nearby_atoms_in_r²SCAN_in_Å_from_the_guest_with_x_along_a_and_y_in_the_plane_of_a_and_b": [["Cu", 0.0, 0.0, 0.0], ["Sb", 1.47, 1.46, 1.48], ["Sb", -1.47, -1.47, 1.47], ["Sb", -1.48, 1.46, -1.47], ["Sb", 1.47, -1.48, -1.46], ["Al", 3.05, -0.05, -3.04], ["Al", 3.05, 3.05, 0.07], ["Al", -3.05, -3.05, 0.06], ["Al", -0.06, 3.05, -3.04], ["Al", -0.06, -3.05, 3.05], ["Al", -3.05, -0.05, 3.05], ["Al", -3.05, 0.05, -3.05], ["Al", 3.05, 0.05, 3.06], ["Al", 3.05, -3.05, -0.05], ["Al", 0.06, -3.06, -3.05], ["Al", -3.05, 3.05, -0.06], ["Al", 0.06, 3.05, 3.05]]}, "notes": {"on all the methods": ["These values are for this defect alone, spread at random, with no clusters or precipitates. The higher concentrations may be far more than the crystal can dissolve.", "A charged defect comes with free carriers or with other defects that balance its charge, and their own scattering is left out, as is any heat that carriers conduct. For a shallow dopant, the free carriers can scatter more than the dopant does.", "The charge's pull on the ions is included only within the supercell. In 16 tests in r²SCAN, carrying it on to 11 Å by Coulomb's law typically raised the added resistivity by about 10% (from −4 to +21%), so it's probably a little low here, unless other charges screen that pull. The rates at the lowest frequencies typically rose by half, and at most nearly threefold, while some others fell. In 56 more tests it moved the lowest resonance by over 10% in about a tenth, and at most by a factor of two.", "In r²SCAN the defect has less symmetry in the small supercell than in the large one. So where HSE06 and PBEsol split neighbours or stiffnesses that are alike in r²SCAN, that's probably their small supercell's doing.", "Spin–orbit coupling is left out.", "In r²SCAN, the added resistivity at 1e20 per cm³ changes by 0.71% without the finest mesh of wavevectors, by relaxation times, and by 4.7% if the second neighbours' own force constants come from the strain alone.", "The pure crystal's own force constants and scattering rates were calculated once beforehand, in 218 core-hours, which the runs below leave out.", "VASP prints its BRMIX warning once in a charged cell's first, rough run, since that starts from neutral atoms' density. That one is harmless."], "on PBEsol": ["Left free, it lost some of the symmetry of r²SCAN's structure in the small supercell, but gained only 1 meV by that. The single k-point lacks that symmetry too and is the likely cause, so it was relaxed again with the symmetry held, and that is the structure used."]}, "run_times": ["r²SCAN relaxation in VASP, 5 runs (64 to 216 atoms): 1,279 to 2,861 s each on 32 vCPUs (AMD EPYC, Intel Xeon).", "r²SCAN relaxation in VASP (64 atoms): 274 s on 16 vCPUs (Intel Xeon).", "r²SCAN force constants in VASP (64 atoms): 1,029 s on 16 vCPUs (AMD EPYC).", "the change in the force constants, and the supercell's stability, 4 runs: 1 to 3 s each on 4 vCPUs (AMD EPYC, Intel Xeon).", "r²SCAN force constants in VASP, 2 runs (216 atoms): 1,536 to 2,517 s each on 32 vCPUs (AMD EPYC).", "the T-matrix, and the Boltzmann equation in phono3py, 3 runs: 284 to 360 s each on 16 vCPUs (AMD EPYC, Intel Xeon).", "the scattering's phase shifts, for any resonances, 3 runs: 52 to 86 s each on 16 vCPUs (AMD EPYC, Intel Xeon).", "HSE06 relaxation in VASP (64 atoms): 554 s on 16 vCPUs (AMD EPYC).", "HSE06 force constants in VASP (64 atoms): 1,698 s on 16 vCPUs (AMD EPYC).", "PBEsol relaxation in VASP, 2 runs (64 atoms): 113 to 271 s each on 16 vCPUs (AMD EPYC).", "PBEsol force constants in VASP (64 atoms): 291 s on 16 vCPUs (AMD EPYC)."]}